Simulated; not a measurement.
{"formula": "ScPdZnGa", "space_group": "F-43m", "property": "Bader charges", "method": {"name": "r²SCAN, with Bader's analysis of the density", "program": "our DFT code", "known_error": "In our tests on over 100 crystals, our DFT code's and VASP's mean charges of an element differed by 0.01 e in the median, and by about 0.3 e at most, in perchlorates, where our DFT code's match a calculation with all the electrons."}, "notes": ["A Bader charge is not an oxidation state: in a salt it's usually smaller, and in an alloy it also counts how the atoms share the space.", "Our own script averages the atoms' charges, and gives any maximum of the density on a bond between two like atoms of a non-metal or metalloid to those atoms.", "Electrons between the atoms, as in an electride, count as an atom's unless the density has a maximum there."], "structure": {"cell": {"a": 6.335}, "sites": [["Sc", "4a", 0, 0, 0], ["Pd", "4c", 0.25, 0.25, 0.25], ["Zn", "4d", 0.75, 0.75, 0.75], ["Ga", "4b", 0.5, 0.5, 0.5]], "relaxed_in": "r²SCAN", "starting_structure": "a calculated one from the Alexandria database"}, "values": {"mean_charges_e": {"Sc": 1.52, "Pd": -1.16, "Zn": -0.27, "Ga": -0.09}, "mean_basin_volumes_Å3": {"Sc": 10.6, "Pd": 20.9, "Zn": 15.8, "Ga": 16.3}}, "ground_state": {"method": "r²SCAN", "program": "our DFT code", "energy_above_hull_meV_per_atom": 93, "magnetic_order": "none"}, "run_times": {"this_property": ["Our DFT code, r²SCAN single point with Bader charges (4 atoms, 15×15×15 k-mesh): 21 s on 4 vCPUs (Intel Xeon)."]}}